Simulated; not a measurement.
{"formula": "Ba2PdZn3", "space_group": "Fmmm", "property": "Bader charges", "method": {"name": "r²SCAN, with Bader's analysis of the density", "program": "our DFT code", "known_error": "In our tests on over 100 crystals, our DFT code's and VASP's mean charges of an element differed by 0.01 e in the median, and by about 0.3 e at most, in perchlorates, where our DFT code's match a calculation with all the electrons."}, "notes": ["Sites are numbered by element in the order of the structure's list, and are given only where an element's atoms differ by 0.05 e or more.", "A Bader charge is not an oxidation state: in a salt it's usually smaller, and in an alloy it also counts how the atoms share the space.", "Our own script averages the atoms' charges, and gives any maximum of the density on a bond between two like atoms of a non-metal or metalloid to those atoms.", "Electrons between the atoms, as in an electride, count as an atom's unless the density has a maximum there."], "values": {"mean_charges_e": {"Ba": 1.19, "Pd": -1.08, "Zn": -0.43}, "charges_of_unlike_sites_e": {"Zn1": -0.39, "Zn2": -0.45}, "mean_basin_volumes_Å3": {"Ba": 29.0, "Pd": 30.3, "Zn": 25.3}}, "structure": {"cell": {"a": 9.14, "b": 9.198, "c": 15.636}, "sites": [["Ba", "8f", 0.25, 0.25, 0.25], ["Ba", "8g", 0.2441, 0, 0], ["Pd", "8i", 0, 0, 0.165], ["Zn", "8i", 0, 0, 0.33], ["Zn", "16m", 0, 0.2472, 0.085]], "relaxed_in": "r²SCAN", "starting_structure": "a calculated one from the Alexandria database"}, "ground_state": {"method": "r²SCAN", "program": "our DFT code", "energy_above_hull_meV_per_atom": 39, "magnetic_order": "none"}, "run_times": {"this_property": ["Our DFT code, r²SCAN single point with Bader charges (12 atoms, 256 k-points): 46 s on 4 vCPUs (AMD EPYC)."]}}